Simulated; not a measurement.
{"formula": "Be2B24C", "space_group": "C222", "property": "electric field gradients and quadrupole couplings", "method": {"name": "r²SCAN", "program": "dft", "known_error": "In our tests on 74 crystals, 83 quadrupole couplings of various elements lay typically 10% from the measured ones, and within 25% four times in five, though small ones can be far off."}, "notes": ["The gradients are for atoms at rest. Vzz is the tensor's principal value of largest size. A coupling is the size of eQVzz/h, for the isotope's tabulated quadrupole moment Q (Stone, IAEA, INDC(NDS)-0833, 2021). A site's number counts its element's sites in the structure's order.", "The remaining notes are on the crystal's structure and ground state.", "The gap in r²SCAN is typically 20 to 30% too narrow, by our tests."], "caution": "Some of these results are doubtful; see the notes after them.", "values": {"sites": {"Be1": {"Vzz_1e21_V_per_m2": -0.5, "asymmetry": 0.67, "isotope": "9Be", "quadrupole_coupling_size_MHz": 0.639, "highest_NQR_line_MHz": 0.343}, "Be2": {"Vzz_1e21_V_per_m2": -0.49, "asymmetry": 0.65, "isotope": "9Be", "quadrupole_coupling_size_MHz": 0.631, "highest_NQR_line_MHz": 0.337}, "Be3": {"Vzz_1e21_V_per_m2": 0.28, "asymmetry": 0.39, "isotope": "9Be", "quadrupole_coupling_size_MHz": 0.355, "highest_NQR_line_MHz": 0.182}, "B1": {"Vzz_1e21_V_per_m2": -1.46, "asymmetry": 0.3, "Vzz_axis": "along c (towards a neighbouring B)", "isotope": "11B", "quadrupole_coupling_size_MHz": 1.43, "highest_NQR_line_MHz": 0.726}, "B2": {"Vzz_1e21_V_per_m2": -0.65, "asymmetry": 0.35, "Vzz_axis": "at 44° to its shortest bond (to B)", "isotope": "11B", "quadrupole_coupling_size_MHz": 0.635, "highest_NQR_line_MHz": 0.324}, "B3": {"Vzz_1e21_V_per_m2": -0.38, "asymmetry": 0.86, "Vzz_axis": "at 39° to its shortest bond (to B)", "isotope": "11B", "quadrupole_coupling_size_MHz": 0.371, "highest_NQR_line_MHz": 0.207}, "B4": {"Vzz_1e21_V_per_m2": -1.11, "asymmetry": 0.72, "Vzz_axis": "towards a neighbouring B", "isotope": "11B", "quadrupole_coupling_size_MHz": 1.09, "highest_NQR_line_MHz": 0.589}, "B5": {"Vzz_1e21_V_per_m2": -1.05, "asymmetry": 0.36, "Vzz_axis": "towards a neighbouring B", "isotope": "11B", "quadrupole_coupling_size_MHz": 1.03, "highest_NQR_line_MHz": 0.524}, "B6": {"Vzz_1e21_V_per_m2": 0.44, "asymmetry": 0.83, "Vzz_axis": "at 72° to its shortest bond (to B)", "isotope": "11B", "quadrupole_coupling_size_MHz": 0.434, "highest_NQR_line_MHz": 0.241}, "B7": {"Vzz_1e21_V_per_m2": -0.55, "asymmetry": 0.42, "Vzz_axis": "towards a neighbouring C", "isotope": "11B", "quadrupole_coupling_size_MHz": 0.54, "highest_NQR_line_MHz": 0.278}, "B8": {"Vzz_1e21_V_per_m2": -0.73, "asymmetry": 0.53, "Vzz_axis": "at 46° to its shortest bond (to B)", "isotope": "11B", "quadrupole_coupling_size_MHz": 0.714, "highest_NQR_line_MHz": 0.373}, "B9": {"Vzz_1e21_V_per_m2": -1.1, "asymmetry": 0.35, "Vzz_axis": "towards a neighbouring B", "isotope": "11B", "quadrupole_coupling_size_MHz": 1.08, "highest_NQR_line_MHz": 0.551}, "B10": {"Vzz_1e21_V_per_m2": -1.17, "asymmetry": 0.68, "Vzz_axis": "towards a neighbouring B", "isotope": "11B", "quadrupole_coupling_size_MHz": 1.15, "highest_NQR_line_MHz": 0.618}, "B11": {"Vzz_1e21_V_per_m2": -1.55, "asymmetry": 0.26, "Vzz_axis": "towards a neighbouring B", "isotope": "11B", "quadrupole_coupling_size_MHz": 1.52, "highest_NQR_line_MHz": 0.77}, "B12": {"Vzz_1e21_V_per_m2": -0.23, "asymmetry": 0.94, "Vzz_axis": "towards a neighbouring C", "isotope": "11B", "quadrupole_coupling_size_MHz": 0.223, "highest_NQR_line_MHz": 0.126}, "C": {"Vzz_1e21_V_per_m2": 0.51, "asymmetry": 0.46}}}, "structure": {"cell": {"a": 12.26, "b": 12.416, "c": 5.053}, "sites": [["Be", "2a", 0, 0, 0], ["Be", "2c", 0.5, 0, 0.5], ["Be", "4k", 0.25, 0.25, 0.645], ["B", "8l", 0.0053, 0.252, 0.3341], ["B", "8l", 0.0443, 0.1362, 0.1506], ["B", "8l", 0.044, 0.3696, 0.1561], ["B", "8l", 0.0959, 0.1817, 0.8363], ["B", "8l", 0.0957, 0.3251, 0.8392], ["B", "8l", 0.1279, 0.0439, 0.3443], ["B", "8l", 0.1293, 0.2519, 0.1293], ["B", "8l", 0.135, 0.4555, 0.3484], ["B", "8l", 0.1731, 0.0927, 0.6626], ["B", "8l", 0.1802, 0.4075, 0.6658], ["B", "8l", 0.2477, 0.0054, 0.1647], ["B", "8l", 0.2478, 0.1258, 0.375], ["C", "4k", 0.25, 0.25, 0.2649]], "relaxed_in": "r²SCAN", "starting_structure": "a guess, made by putting other elements into another crystal's structure, and relaxing or resizing it with learned potentials"}, "ground_state": {"method": "r²SCAN", "program": "dft", "energy_above_hull_meV_per_atom": 0, "magnetic_order": "none"}, "notes_on_the_results": {"notes": ["By Löwdin's projections, B1's p orbital along the axis of Vzz holds 0.94 electrons, and the two across it 0.72 each on average; B10's p orbital along the axis of Vzz holds 0.92 electrons, and the two across it 0.74 each on average; B11's p orbital along the axis of Vzz holds 0.94 electrons, and the two across it 0.71 each on average. These counts move charge from anions to cations, so they compare only between sites with like neighbours, and to about 0.03 electron. In our tests such counts followed large changes of a gradient, but not always those of about 10%.", "Where the asymmetry is near 1, Vzz's sign and axis say little.", "The remaining notes are on the crystal's structure and ground state.", "The crystal's relaxation began in space group C2 with 54 atoms in the primitive cell, and ended within 0.03 Å of the higher symmetry of space group C222."]}, "run_times": {"this_property": ["r²SCAN single point with electric field gradients (54 atoms, 90 k-points): 14 s on 16 vCPUs (Intel Xeon).", "r²SCAN single point (54 atoms, 90 k-points): 27 s on 16 vCPUs (Intel Xeon).", "Together these used 11 vCPU-minutes."]}}